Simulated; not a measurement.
{"formula": "WCrMnAl", "space_group": "F-43m", "property": "orbital make-up of the electronic states", "method": {"name": "r²SCAN, with Löwdin's projections of the states", "program": "our DFT code", "known_error": "In our tests on 61 crystals, our DFT code and VASP agreed within 0.05 eV on a centre and 1 point on a share nine times in ten, but another choice of orbitals often changes a share by 10 to 60% of itself, and typically moves a centre by 0.1 eV, or by 0.3 for an early metal's d and 0.7 for a metal's p."}, "notes": ["Our DFT code projects the states on free atoms' orbitals, made orthogonal by Löwdin's method, and our own script averages over energy, so counts and shares are approximate.", "A shell's centre is the mean energy of the middle 80% of its filled states, over all its element's atoms, and its marks are the means around their 10% and 90% points. Its count includes its share of the bonds, so a formally empty shell has one too.", "Energies are from the Fermi level, and states are counted down to −12 eV, or −17 for W 5d, Cr 3d and Al 3p. A shell may have gaps between its marks, so its centre is a mean and needn't be a level. Weight in a distant band can pull a mark far out, and the centre too.", "Densities of states are of both spins, and are converged to about 5%, except beside narrow peaks and in dips. Those at the Fermi level are averaged over about 0.1 eV, so beside a steep edge they take in its tail.", "The rest of the states lies in shells that aren't named, such as most elements' outer s, or in no orbital, as between the atoms. Most metals' empty p shells aren't projected on, so their neighbours' counts and shares take in part of that weight.", "These states are calculated without spin–orbit coupling, which would split W 5d.", "The remaining notes are on the crystal's structure and ground state.", "r²SCAN puts the magnetic metals Cr, Fe and Co too low in energy beside many of their compounds, so one that has been made can seem unstable, most of all where that element is among its competing phases.", "r²SCAN can give a metal moments that are too large, or that the real one lacks, and can choose the wrong order."], "values": {"filled_shells": {"W 5d": {"electrons_per_atom": 4.9, "centre_eV": -3.27, "lower_mark_eV": -5.4, "upper_mark_eV": -1.9}, "Cr 3d": {"electrons_per_atom": 5.3, "centre_eV": -2.33, "lower_mark_eV": -4.6, "upper_mark_eV": -0.8}, "Mn 3d": {"electrons_per_atom": 5.9, "centre_eV": -2.33, "lower_mark_eV": -4.3, "upper_mark_eV": -0.8}, "Al 3p": {"electrons_per_atom": 2.5, "centre_eV": -3.77, "lower_mark_eV": -6.4, "upper_mark_eV": -1.5}}, "states_at_the_fermi_level_per_eV_per_atom": 0.74, "mean_states_per_eV_per_atom_in_ranges_from_the_fermi_level": {"−1.5 to 0 eV": 0.66, "−0.3 to 0 eV": 0.63, "0 to 0.3 eV": 0.55, "0 to 1.5 eV": 0.88}, "shares_at_the_fermi_level_percent": {"Cr 3d": 46, "Mn 3d": 35, "W 5d": 8, "Al 3p": 3, "the rest": 8}, "states_at_the_fermi_level_per_eV_per_atom_of_its_element": {"W 5d": 0.23, "Cr 3d": 1.37, "Mn 3d": 1.05, "Al 3p": 0.076}}, "structure": {"cell": {"a": 5.938}, "sites": [["W", "4a", 0, 0, 0], ["Cr", "4c", 0.25, 0.25, 0.25], ["Mn", "4d", 0.75, 0.75, 0.75], ["Al", "4b", 0.5, 0.5, 0.5]], "relaxed_in": "r²SCAN", "starting_structure": "a calculated one from the Open Quantum Materials Database"}, "ground_state": {"method": "r²SCAN", "program": "our DFT code", "energy_above_hull_meV_per_atom": 128, "magnetic_order": "ferrimagnetic"}, "notes_on_the_results": {"notes": ["Within 1.5 eV of the Fermi level the density of states, per eV and atom and averaged over about 0.1 eV, is highest (1.58) at the lower end of that range. Within 1.5 eV of the Fermi level it is lowest (0.086) at −0.60 eV."]}, "run_times": {"this_property": ["Our DFT code, r²SCAN single point with density of states (4 atoms, 10×10×10 k-mesh, 19×19×19 k-mesh for the density of states, spin-polarised): 53 s on 4 vCPUs (Intel Xeon)."]}}